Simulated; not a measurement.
{"material": "amorphous Hf₃₀Sr₂₉Al₂₁Ti₂₀ oxide", "family": "amorphous high-κ oxides", "design": {"base": "Al", "second": "Hf", "second_percent": 30, "third": "Sr", "third_percent": 29, "fourth": "Ti", "fourth_percent": 20, "nitrogen": 0}, "nominal_atomic_percent": {"Al": 8.06, "Hf": 11.52, "O": 61.61, "Sr": 11.13, "Ti": 7.68}, "method": "One cell of this glass, which learned potentials quenched from the melt and DFT then relaxed. One cell's values scatter about the glass's. Springs kept the hot anions from pairing. So fast a quench leaves more disorder than a real glass has, and the composition may really crystallise or unmix. VASP then calculated the cells in r²SCAN+rVV10 at one k-point, without spin. A cell counts as relaxed if no force is over 0.15 eV/Å. A learned potential proposes how the ions follow a strain or a field, and directions in which it slides are pinned. That can leave one cell's modulus a fifth too high. The moduli are Voigt's averages, an upper bound. Neighbours are counted within 1.32 times the cation's usual distance to its three nearest anions, and their means are over the cations. The mean bond length averages each kind of bond's median. The formation energy is from the elements' crystals and molecules, whose runs had their own cutoff and k-meshes, with no correction. The electrons' responses are plain r²SCAN's. The spectrum is of independent electrons on a finer mesh, with the empty bands raised by HSE06's shift. Tauc's line is fitted where α is 30,000 to 200,000 per cm, and no gap is given where it ends well below the cells' lowest transitions. The index is at 633 nm, from ε∞ in a finite field, with that spectrum's dispersion.", "check_against_measurements": {"summary": "Against measurements on dense films and bulk glasses of oxides and oxynitrides, this method's mean error, and its root-mean-square error in a change, were: density 1% low and 5% (45 cases); Young's modulus 18% low and 21% (29 cases); index 1% high and 3% (34 cases); dielectric constant κ 3% low and 37% (76 cases); Tauc gap 13% low and 23% (31 cases, and 1 with no value). Over amorphous materials of all sorts, they were 1% high and 2% for 50 bond lengths, and 1% high and 13% for 53 coordination numbers. No formation energy or thermal conductivity was compared.", "properties": {"density": {"bar": "met", "least_change_taken_as_resolved": "12%"}, "Young's modulus": {"bar": "missed, with an error in a change of 21% (23% among films), against a bar of 11% and 64% for predicting no change", "least_change_taken_as_resolved": "26%"}, "refractive index": {"bar": "missed, with an error in a change of 4.1% among films, against a bar of 3.5% and 19% for predicting no change", "least_change_taken_as_resolved": "7%"}, "dielectric constant κ": {"bar": "missed, with an error in a change of 37% (45% among films), against a bar of 15% and 90% for predicting no change", "least_change_taken_as_resolved": "57%"}, "Tauc gap": {"bar": "missed, with an error in a change of 23%, against a bar of 9% and 39% for predicting no change", "least_change_taken_as_resolved": "26%"}, "mean bond length": {"bar": "missed, with an error in a change of 2.7% among films, against a bar of 2% and 22% for predicting no change", "least_change_taken_as_resolved": "4%"}, "mean coordination number": {"bar": "missed, with an error in a change of 13% (15% among films), against a bar of 10% and 69% for predicting no change", "least_change_taken_as_resolved": "17%"}}}, "atoms_in_the_cell": {"Al": 8, "Hf": 11, "O": 61, "Sr": 11, "Ti": 8}, "density_g_per_cm3": 5.662, "youngs_modulus_gpa": 100.096, "mean_coordination": 5.895, "mean_bond_length_angstrom": 2.176, "formation_energy_ev_per_atom": -3.452, "static_dielectric_constant": 14.13, "refractive_index": 1.944, "tauc_gap_ev": 4.382, "bulk_modulus_gpa": 90.757, "shear_modulus_gpa": 38.025, "electronic_dielectric_constant": 3.662, "hse06_gap_between_levels_at_gamma_ev": 4.3, "failures": [], "structure_from_the_learned_potential": {"cubic_cell_side_angstrom": 10.999, "positions_angstrom": {"Al": [[10.592, 0.574, 4.825], [10.433, 9.273, 7.022], [7.975, 0.236, 5.878], [3.438, 7.315, 4.922], [2.748, 10.854, 5.522], [9.568, 8.059, 1.611], [2.557, 6.346, 1.844], [7.792, 2.842, 7.814]], "Hf": [[3.425, 1.439, 0.676], [5.642, 0.184, 8.698], [0.369, 0.513, 1.001], [8.892, 10.78, 2.5], [10.355, 5.379, 1.817], [8.222, 5.963, 10.762], [6.294, 9.409, 0.872], [8.043, 5.978, 6.893], [2.373, 1.095, 8.733], [5.501, 9.06, 6.021], [10.913, 3.46, 6.93]], "O": [[8.058, 6.548, 4.659], [7.772, 1.889, 6.395], [9.497, 7.902, 6.34], [4.601, 8.523, 0.002], [6.868, 1.94, 9.071], [4.412, 1.471, 7.697], [9.481, 4.379, 0.194], [1.422, 4.556, 5.766], [0.775, 0.782, 9.976], [3.027, 6.765, 6.597], [2.855, 1.694, 5.346], [9.837, 7.245, 0.059], [4.253, 6.142, 1.356], [9.467, 9.14, 3.838], [9.353, 0.978, 0.766], [2.266, 8.76, 9.298], [7.072, 9.854, 4.871], [9.512, 2.895, 8.322], [10.854, 0.675, 2.978], [9.585, 4.878, 6.256], [6.956, 7.764, 6.709], [5.629, 2.195, 4.568], [0.946, 8.356, 6.988], [9.998, 9.37, 8.688], [4.664, 9.35, 7.841], [7.008, 4.38, 7.419], [6.812, 7.594, 10.864], [1.153, 5.109, 8.318], [10.752, 7.177, 2.64], [4.136, 1.103, 2.679], [10.395, 4.331, 3.399], [4.642, 10.851, 5.188], [8.03, 9.006, 1.734], [2.442, 6.855, 3.582], [5.021, 2.609, 0.888], [1.389, 2.498, 7.864], [3.03, 2.565, 10.009], [4.09, 5.987, 9.43], [2.373, 10.631, 7.297], [10.752, 2.241, 5.423], [8.633, 6.36, 8.755], [6.771, 3.762, 2.683], [6.963, 10.538, 7.319], [2.139, 7.856, 0.941], [1.334, 5.181, 1.291], [2.27, 10.547, 1.112], [1.614, 2.129, 1.301], [3.907, 4.086, 3.328], [6.756, 10.462, 10.248], [3.162, 8.991, 5.498], [5.064, 9.514, 2.541], [8.412, 6.277, 1.806], [6.399, 5.055, 10.712], [9.713, 10.713, 6.287], [8.734, 0.786, 4.261], [6.875, 0.339, 2.166], [5.147, 7.465, 4.776], [3.991, 3.941, 6.776], [3.893, 0.094, 10.096], [10.485, 9.656, 1.375], [1.118, 10.649, 4.925]], "Sr": [[7.747, 8.639, 8.82], [9.394, 0.588, 9.228], [1.248, 9.11, 3.045], [0.009, 6.381, 4.935], [7.458, 2.627, 0.575], [6.22, 6.116, 2.967], [0.86, 3.627, 10.308], [5.004, 3.744, 9.13], [0.286, 7.301, 9.283], [1.551, 3.068, 3.637], [8.412, 3.249, 4.444]], "Ti": [[5.405, 0.032, 3.415], [5.07, 6.51, 10.761], [5.128, 2.974, 2.838], [2.664, 8.77, 7.483], [4.39, 2.297, 5.955], [2.519, 5.062, 7.09], [2.915, 9.154, 10.978], [8.318, 8.295, 4.978]]}}, "structure_relaxed_by_dft": {"cubic_cell_side_angstrom": 10.971, "positions_angstrom": {"Al": [[10.55, 0.564, 4.809], [10.427, 9.253, 6.992], [7.942, 0.236, 5.864], [3.447, 7.293, 4.899], [2.732, 10.818, 5.521], [9.514, 8.022, 1.609], [2.559, 6.325, 1.837], [7.766, 2.839, 7.799]], "Hf": [[3.405, 1.432, 0.674], [5.626, 0.164, 8.693], [0.354, 0.518, 0.997], [8.852, 10.757, 2.488], [10.347, 5.347, 1.825], [8.207, 5.944, 10.729], [6.267, 9.395, 0.895], [8.01, 5.971, 6.868], [2.371, 1.089, 8.702], [5.496, 9.029, 6.02], [10.89, 3.465, 6.903]], "O": [[8.044, 6.533, 4.658], [7.712, 1.884, 6.381], [9.448, 7.883, 6.362], [4.589, 8.514, 0.011], [6.847, 1.935, 9.057], [4.399, 1.45, 7.688], [9.466, 4.366, 0.201], [1.431, 4.535, 5.723], [0.77, 0.79, 9.945], [3.044, 6.737, 6.569], [2.847, 1.681, 5.349], [9.75, 7.307, 0.007], [4.254, 6.128, 1.35], [9.492, 9.131, 3.868], [9.314, 0.99, 0.77], [2.253, 8.717, 9.262], [7.06, 9.823, 4.858], [9.487, 2.894, 8.294], [10.822, 0.674, 2.975], [9.579, 4.894, 6.24], [6.911, 7.724, 6.727], [5.618, 2.167, 4.521], [0.948, 8.307, 6.927], [10.018, 9.362, 8.664], [4.645, 9.327, 7.838], [6.98, 4.367, 7.393], [6.797, 7.572, 10.867], [1.144, 5.084, 8.263], [10.735, 7.157, 2.615], [4.087, 1.12, 2.677], [10.391, 4.312, 3.415], [4.631, 10.846, 5.197], [7.976, 8.96, 1.808], [2.43, 6.843, 3.57], [5.005, 2.607, 0.89], [1.393, 2.491, 7.827], [3.024, 2.557, 9.982], [4.11, 6.0, 9.379], [2.363, 10.583, 7.282], [10.713, 2.23, 5.407], [8.615, 6.326, 8.731], [6.758, 3.777, 2.676], [6.94, 10.488, 7.297], [2.132, 7.828, 0.932], [1.343, 5.165, 1.268], [2.253, 10.522, 1.096], [1.598, 2.128, 1.296], [3.889, 4.096, 3.33], [6.761, 10.417, 10.229], [3.184, 8.968, 5.487], [5.009, 9.515, 2.544], [8.428, 6.274, 1.8], [6.384, 5.033, 10.68], [9.676, 10.683, 6.266], [8.694, 0.788, 4.245], [6.828, 0.334, 2.136], [5.156, 7.454, 4.744], [3.991, 3.902, 6.746], [3.891, 0.09, 10.073], [10.418, 9.637, 1.382], [1.105, 10.604, 4.92]], "Sr": [[7.773, 8.607, 8.818], [9.363, 0.588, 9.207], [1.244, 9.092, 3.022], [0.035, 6.396, 4.93], [7.43, 2.627, 0.566], [6.242, 6.131, 2.95], [0.847, 3.608, 10.271], [4.986, 3.736, 9.1], [0.276, 7.259, 9.248], [1.548, 3.025, 3.638], [8.393, 3.258, 4.445]], "Ti": [[5.369, 0.064, 3.417], [5.072, 6.499, 10.73], [5.11, 2.989, 2.822], [2.664, 8.72, 7.46], [4.399, 2.257, 5.937], [2.522, 5.031, 7.048], [2.899, 9.127, 10.941], [8.317, 8.29, 4.96]]}}, "run_times": ["melt and quench on the learned potential PET-MAD-S 1.6 (with VASP's single points, to correct its pressure), 6 runs (96 to 102 atoms): 7,700 to 10,337 s each on 4 vCPUs (AMD EPYC).", "r²SCAN+rVV10 relaxation in VASP, 6 runs (96 to 102 atoms): 389 to 2,246 s each on 16 vCPUs (AMD EPYC, Intel Xeon).", "r²SCAN response to a field in VASP, 4 runs (99 to 102 atoms): 1,329 to 2,145 s each on 16 vCPUs (AMD EPYC, Intel Xeon).", "r²SCAN+rVV10 force constants in VASP, 4 runs (99 to 102 atoms): 882 to 1,309 s each on 16 vCPUs (AMD EPYC, Intel Xeon).", "r²SCAN+rVV10 elastic constants in VASP, 6 runs (96 to 102 atoms): 1,088 to 1,919 s each on 16 vCPUs (AMD EPYC, Intel Xeon).", "HSE06 levels in VASP, 4 runs (99 to 102 atoms): 270 to 361 s each on 16 vCPUs (AMD EPYC).", "r²SCAN optical spectrum in VASP, 4 runs (99 to 102 atoms): 678 to 1,083 s each on 16 vCPUs (AMD EPYC)."]}